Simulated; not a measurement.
{"formula": "BaSb2F12", "space_group": "P-1", "property": "point defect", "of": {"defect": "Si on Sb's site"}, "method": {"name": "HSE06 supercell at one k-point, with the atoms held where r²SCAN+rVV10 left them after a search in PBEsol, and corrected for its size", "program": "VASP 6.6.1, with our DFT code for the band gap and the permittivities, and pydefect 0.10.1 for the correction", "known_error": "Only two deep acceptors' levels were checked, which were 0.06 and 0.13 eV deeper than measured; it binds localised holes less deeply than our study in r²SCAN, by up to 2 eV in the widest gaps."}, "notes": ["Charges from +1 to −1 were calculated, in a supercell of 60 atoms whose images lie 9.8 Å apart. There, at one mean-value k-point, away from Γ, VASP relaxed ten defect structures with PBEsol, and then, with r²SCAN+rVV10, the best at each charge that the defect held. A relaxation stops, often at its first step in the second functional, once it is predicted to gain under 4 meV more in the first or 8 meV in the second, and that gain is counted. One that runs out of steps may have up to 50 meV left. The size correction (after Kumagai and Oba) uses a static permittivity of 5.1 to 6.2 by axis.", "Only the nearest neighbours are listed, so longer bonds may be left out.", "The remaining notes are on the crystal's structure and ground state.", "The gap of a halide in r²SCAN+rVV10 is typically 25 to 35% too narrow, by our tests."], "caution": "Some of these results are doubtful; see the notes after them.", "structure": {"cell": {"a": 4.916, "b": 4.924, "c": 8.864, "alpha": 101.96, "beta": 91.98, "gamma": 96.94}, "sites": [["Ba", "1a", 0, 0, 0], ["Sb", "2i", 0.4023, 0.3105, 0.7181], ["F", "2i", 0.1253, 0.4637, 0.8501], ["F", "2i", 0.1724, 0.9657, 0.7027], ["F", "2i", 0.2405, 0.4017, 0.547], ["F", "2i", 0.3116, 0.8524, 0.3812], ["F", "2i", 0.3781, 0.336, 0.2176], ["F", "2i", 0.4593, 0.7797, 0.092]], "relaxed_in": "r²SCAN+rVV10", "starting_structure": "a calculated one from the Materials Project"}, "values": {"host_band_gap_eV": 7.38, "stable_charges": [0, -1], "further_charges_may_be_stable": true, "transition_levels": [{"charges": "0/-1", "above_valence_band_eV": 2.65, "below_conduction_band_eV": 4.74}]}, "ground_state": {"method": "r²SCAN+rVV10", "program": "our DFT code", "energy_above_hull_meV_per_atom": 0, "magnetic_order": "none"}, "notes_on_the_results": {"notes": ["VASP then ran HSE06 on two of the defect's structures and on the perfect cell, with the atoms held. Those are the states that were stable in r²SCAN or might become so, and the hybrid hasn't tested any other charge. The valence-band top is the perfect cell's highest level, moved by r²SCAN's step from its k-point to the true top, and the gap of 7.4 eV is HSE06's by our DFT code. These values leave out spin–orbit coupling, which hardly changes the ground state's gap.", "As the Fermi level rises through the gap, the defect's charge goes from 0 to −1. (0/−1) lies 2.65 eV above the valence-band top and 4.74 eV below the conduction-band bottom. No positive state was found to be stable in the gap (but no starting structure put a second hole into the first one's distortion).", "Counting from the valence-band top, the study from r²SCAN+rVV10's energies, in the same gap, has (0/−1) at 4.31 eV. That study's energy at a charge of 0 isn't plain r²SCAN's, whose self-interaction tends to spread a carrier. The trapped hole's energy is taken from its orbital, as calculated in the same structure without that carrier.", "At a charge of −1, it has 6 F at 1.62 to 1.80 Å, where Sb had 6 F at 1.85 to 1.95 Å, and lies 0.3 Å off the site. At a charge of 0, with one unpaired electron and 97% of the atoms' spin on two F, it has 6 F at 1.66 to 1.72 Å, where Sb had 6 F at 1.85 to 1.95 Å, and lies 0.3 Å off the site.", "At a charge of 0, HSE06 leaves a force of 0.9 eV/Å, net of any in the perfect cell, on an atom, so that state might gain up to some tenths of an eV by relaxing. With self-interaction taken out, the study in r²SCAN traps a hole 4.31 eV from the valence-band top, at a charge of 0. Methods can differ by half an eV or more on such a carrier, even on one structure.", "HSE06 often makes so wide a gap too narrow, by a few tenths of an eV or, in the widest, by over 2 eV, so levels may lie further from one edge or both than is given, and one just inside the true gap may be missed.", "The remaining notes are on the crystal's structure and ground state.", "The crystal's relaxation began in space group P1 with 15 atoms in the primitive cell, and ended within 0.03 Å of the higher symmetry of space group P-1."]}, "run_times": {"this_property": ["Our DFT code, r²SCAN single point (15 atoms, 48 k-points): 14 s on 4 vCPUs (AMD EPYC).", "Our DFT code, r²SCAN single point (15 atoms, 192 k-points): 14 s on 16 vCPUs (AMD EPYC).", "Our DFT code, r²SCAN single point with band energies, 2 runs (15 atoms): 9 s (96 k-points, bands at 4 k-points) and 17 s (48 k-points, bands at 184 k-points) on 16 vCPUs (AMD EPYC).", "Our DFT code, r²SCAN single point with band energies (15 atoms, 48 k-points, bands at 37 k-points): 22 s on 4 vCPUs (AMD EPYC).", "Our DFT code, HSE06 single point with band energies (15 atoms, 24 k-points, bands at 3 k-points): 69 s on 16 vCPUs (AMD EPYC).", "Our DFT code, r²SCAN DFPT Γ-point phonons, permittivity and Born charges with their ground state (15 atoms, 48 k-points, further k-points of its own for the field's response): 32 s on 16 vCPUs (AMD EPYC).", "pydefect, finite-size charge corrections, 21 runs: 2 to 4 s each on 4 vCPUs (AMD EPYC), summing to 61 s.", "Its runs, timed or not, include those on the perfect crystal, and the semilocal search for the defect's structures."]}}